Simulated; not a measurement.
{"formula": "La2CuSnS5", "space_group": "Cmc2_1", "property": "Bader charges", "method": {"name": "r²SCAN, with Bader's analysis of the density", "program": "our DFT code", "known_error": "In our tests on over 100 crystals, our DFT code's and VASP's mean charges of an element differed by 0.01 e in the median, and by about 0.3 e at most, in perchlorates, where our DFT code's match a calculation with all the electrons."}, "notes": ["Sites are numbered by element in the order of the structure's list, and are given only where an element's atoms differ by 0.05 e or more.", "A Bader charge is not an oxidation state: in a salt it's usually smaller, and in an alloy it also counts how the atoms share the space.", "Our own script averages the atoms' charges, and gives any maximum of the density on a bond between two like atoms of a non-metal or metalloid to those atoms.", "Electrons between the atoms, as in an electride, count as an atom's unless the density has a maximum there.", "The values leave out spin–orbit coupling.", "The remaining notes are on the crystal's structure and ground state.", "r²SCAN puts Cu's and Ag's filled d levels too high, so such a compound's gap is typically 0.6 to 1.1 eV too narrow, and can close."], "values": {"mean_charges_e": {"La": 1.9, "Cu": 0.5, "Sn": 1.3, "S": -1.12}, "charges_of_unlike_sites_e": {"S1": -1.02, "S2": -1.11, "S3": -1.09, "S4": -1.19, "S5": -1.19}, "mean_basin_volumes_Å3": {"La": 20.5, "Cu": 13.1, "Sn": 18.3, "S": 25.0}}, "structure": {"cell": {"a": 3.988, "b": 16.749, "c": 11.839}, "sites": [["La", "4a", 0, 0.1137, 0], ["La", "4a", 0, 0.1214, 0.3832], ["Cu", "4a", 0, 0.4976, 0.7066], ["Sn", "4a", 0, 0.1907, 0.6847], ["S", "4a", 0, 0.0393, 0.6332], ["S", "4a", 0, 0.2911, 0.0279], ["S", "4a", 0, 0.3002, 0.3466], ["S", "4a", 0, 0.3551, 0.6878], ["S", "4a", 0, 0.4972, 0.4008]], "relaxed_in": "r²SCAN", "starting_structure": "a calculated one from the Alexandria database"}, "ground_state": {"method": "r²SCAN", "program": "our DFT code", "energy_above_hull_meV_per_atom": 80, "magnetic_order": "none"}, "run_times": {"this_property": ["Our DFT code, r²SCAN single point with Bader charges (18 atoms, 240 k-points): 31 s on 16 vCPUs (AMD EPYC)."]}}